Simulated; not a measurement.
{"formula": "RhTaO4", "space_group": "P2/c", "property": "orbital make-up of the electronic states", "method": {"name": "r²SCAN, with Löwdin's projections of the states", "program": "our DFT code", "known_error": "In our tests on 61 crystals, our DFT code and VASP agreed within 0.05 eV on a centre and 1 point on a share nine times in ten, but another choice of orbitals often changes a share by 10 to 60% of itself, and typically moves a centre by 0.1 eV, or by 0.3 for an early metal's d and 0.7 for a metal's p."}, "notes": ["Our DFT code projects the states on free atoms' orbitals, made orthogonal by Löwdin's method, and our own script averages over energy, so counts and shares are approximate.", "A shell's centre is the mean energy of the middle 80% of its filled states, over all its element's atoms, and its marks are the means around their 10% and 90% points. Its count includes its share of the bonds, so a formally empty shell has one too.", "What a shell has below the lowest energy that is counted, as in the 2s bands of N, O and F, is left out, so its count can be short.", "Energies are from the valence-band top, and states are counted down to −12 eV. A shell may have gaps between its marks, so its centre is a mean and needn't be a level. Weight in a distant band can pull a mark far out, and the centre too.", "The shares of the highest filled and the lowest empty state are means over any states that are degenerate with them. Those within 0.3 eV can differ, since a flatter band nearby can outweigh that state.", "The rest of the states lies in shells that aren't named, such as most elements' outer s, or in no orbital, as between the atoms. Most metals' empty p shells aren't projected on, so their neighbours' counts and shares take in part of that weight.", "These states are calculated without spin–orbit coupling, which would split Ta 5d."], "caution": "The crystal's structure or ground state is in some doubt; see the notes after the results.", "structure": {"cell": {"a": 4.543, "b": 5.688, "c": 5.122, "beta": 90.3}, "sites": [["Rh", "2e", 0, 0.1445, 0.25], ["Ta", "2f", 0.5, 0.6653, 0.25], ["O", "4g", 0.2339, 0.1166, 0.9145], ["O", "4g", 0.2741, 0.3896, 0.4244]], "relaxed_in": "r²SCAN", "starting_structure": "a calculated one from the Open Quantum Materials Database"}, "values": {"filled_shells": {"Rh 4d": {"electrons_per_atom": 7.2, "centre_eV": -2.56, "lower_mark_eV": -6.7, "upper_mark_eV": -0.6}, "Ta 5d": {"electrons_per_atom": 2.3, "centre_eV": -5.51, "lower_mark_eV": -7.2, "upper_mark_eV": -1.9}, "O 2p": {"electrons_per_atom": 4.9, "centre_eV": -4.59, "lower_mark_eV": -7.0, "upper_mark_eV": -2.0}}, "shares_within_0.3_eV_of_the_valence_band_top_percent": {"Rh 4d": 58, "O 2p": 38, "Ta 5d": 2, "the rest": 1}, "shares_within_0.3_eV_of_the_conduction_band_bottom_percent": {"Rh 4d": 43, "Ta 5d": 36, "O 2p": 16, "the rest": 6}, "shares_of_the_highest_filled_state_percent": {"Rh 4d": 54, "O 2p": 43, "Ta 5d": 2, "the rest": 1}, "shares_of_the_lowest_empty_state_percent": {"Ta 5d": 47, "Rh 4d": 40, "O 2p": 11, "the rest": 3}}, "ground_state": {"method": "r²SCAN", "program": "our DFT code", "energy_above_hull_meV_per_atom": 35, "magnetic_order": "none"}, "notes_on_the_results": {"notes": ["The remaining notes are on the crystal's structure and ground state.", "The crystal lies 35 meV per atom above another structure of this formula, one from our own calculations in space group P-42_1m.", "In our tests on compounds of Rh, Ir, Pd, Pt or Au with oxygen or a halogen, so narrow a gap in r²SCAN was typically 45 to 65% narrower than HSE06's, which may itself be too wide."]}, "run_times": {"this_property": ["Our DFT code, r²SCAN single point with density of states (12 atoms, 210 k-points, 1,320-point k-mesh for the density of states): 15 s on 16 vCPUs (AMD EPYC)."]}}